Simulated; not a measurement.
{"formula": "La2MgZn4Si3", "space_group": "P-4m2", "property": "plasma frequency and Fermi velocity", "method": {"name": "r²SCAN", "program": "The DFT code and BoltzTraP2 26.3.1", "known_error": "In our tests on 28 metals, its plasma frequencies missed the measured ones by 13% in the median and were mostly too high, most of all in the magnets Fe and FeSn, at 1.7 and 2.6 times the measured."}, "notes": ["BoltzTraP2 interpolated the bands from 1672 irreducible k-points. The sums over the Fermi surface are at 300 K, without spin–orbit coupling. The plasma frequency is Drude's, unscreened. All electrons are taken to have one mean free path λ, which isn't calculated. Correlations that make electrons heavier are left out."], "structure": {"cell": {"a": 4.247, "c": 10.648}, "sites": [["La", "2g", 0, 0.5, 0.2601], ["Mg", "1a", 0, 0, 0], ["Zn", "1c", 0.5, 0.5, 0.5], ["Zn", "1d", 0, 0, 0.5], ["Zn", "2g", 0, 0.5, 0.8589], ["Si", "1b", 0.5, 0.5, 0], ["Si", "2g", 0, 0.5, 0.6308]], "relaxed_in": "r²SCAN", "starting_structure": "a calculated one from the Alexandria database"}, "values": {"plasma_frequency_eV": 2.64, "rms_fermi_velocity_1e5_m_per_s": 5.07, "resistivity_times_mean_free_path_1e-16_ohm_m2": 38.4, "lowest_plasma_frequency_eV": 2.26, "highest_plasma_frequency_eV": 2.81, "resistivity_times_mean_free_path_along_best_axis_1e-16_ohm_m2": 35.2, "resistivity_times_mean_free_path_along_worst_axis_1e-16_ohm_m2": 46.9}, "ground_state": {"method": "r²SCAN", "program": "dft", "energy_above_hull_meV_per_atom": 66, "magnetic_order": "none"}, "notes_on_the_results": {"notes": ["The plasma frequency is 2.81 eV in the ab plane and 2.26 along c, with a root mean square of 2.64. On their own k-mesh, these sums have 0.20 states per eV and atom at the Fermi level.", "The resistivity times λ is 35.2 × 10⁻¹⁶ Ω m² in the ab plane and 46.9 along c, with a harmonic mean of 38.4."]}, "run_times": {"this_property": ["r²SCAN single point with band energies (10 atoms, 256 k-points, bands at 50 k-points): 22 s on 4 vCPUs (AMD EPYC).", "r²SCAN single point with band energies, 8 runs (10 atoms, 256 k-points): from 11 s (bands at 115 k-points) to 53 s (bands at 1,672 k-points) on 16 vCPUs (AMD EPYC), summing to 3.2 min.", "BoltzTraP2, band interpolation and Boltzmann transport, 5 runs (10 atoms, 4 bands): from 4 s (50 irreducible k-points) to 25 s (1,672 irreducible k-points) on 4 vCPUs (Intel Xeon), summing to 44 s.", "Together these used 56 vCPU-minutes."]}}